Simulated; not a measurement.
{"formula": "MnPd2Pt8", "space_group": "C2/m", "property": "orbital make-up of the electronic states", "method": {"name": "r²SCAN, with Löwdin's projections of the states", "program": "our DFT code", "known_error": "In our tests on 61 crystals, our DFT code and VASP agreed within 0.05 eV on a centre and 1 point on a share nine times in ten, but another choice of orbitals often changes a share by 10 to 60% of itself, and typically moves a centre by 0.1 eV, or by 0.3 for an early metal's d and 0.7 for a metal's p."}, "notes": ["Our DFT code projects the states on free atoms' orbitals, made orthogonal by Löwdin's method, and our own script averages over energy, so counts and shares are approximate.", "A shell's centre is the mean energy of the middle 80% of its filled states, over all its element's atoms, and its marks are the means around their 10% and 90% points. Its count includes its share of the bonds, so a formally empty shell has one too.", "Energies are from the Fermi level, and states are counted down to −12 eV. A shell may have gaps between its marks, so its centre is a mean and needn't be a level. Weight in a distant band can pull a mark far out, and the centre too.", "Densities of states are of both spins, and are converged to about 5%, except beside narrow peaks and in dips. Those at the Fermi level are averaged over about 0.1 eV, so beside a steep edge they take in its tail.", "The rest of the states lies in shells that aren't named, such as most elements' outer s, or in no orbital, as between the atoms. Most metals' empty p shells aren't projected on, so their neighbours' counts and shares take in part of that weight.", "These states are calculated without spin–orbit coupling, which would split Pt 5d.", "The remaining notes are on the crystal's structure and ground state.", "r²SCAN can give a metal moments that are too large, or that the real one lacks, and can choose the wrong order."], "values": {"filled_shells": {"Mn 3d": {"electrons_per_atom": 5.5, "centre_eV": -2.83, "lower_mark_eV": -5.3, "upper_mark_eV": -0.9}, "Pd 4d": {"electrons_per_atom": 9.2, "centre_eV": -2.77, "lower_mark_eV": -5.3, "upper_mark_eV": -0.6}, "Pt 5d": {"electrons_per_atom": 8.9, "centre_eV": -3.35, "lower_mark_eV": -5.9, "upper_mark_eV": -0.7}}, "states_at_the_fermi_level_per_eV_per_atom": 1.18, "mean_states_per_eV_per_atom_in_ranges_from_the_fermi_level": {"−1.5 to 0 eV": 1.32, "−0.3 to 0 eV": 1.31, "0 to 0.3 eV": 1.04, "0 to 1.5 eV": 0.51}, "shares_at_the_fermi_level_percent": {"Pt 5d": 74, "Pd 4d": 18, "Mn 3d": 2, "the rest": 6}, "states_at_the_fermi_level_per_eV_per_atom_of_its_element": {"Mn 3d": 0.24, "Pd 4d": 1.2, "Pt 5d": 1.2}}, "structure": {"cell": {"a": 14.175, "b": 3.904, "c": 6.22, "beta": 105.2}, "sites": [["Mn", "2a", 0, 0, 0], ["Pd", "4i", 0.2762, 0, 0.3675], ["Pt", "4i", 0.0901, 0, 0.4417], ["Pt", "4i", 0.1807, 0, 0.9123], ["Pt", "4i", 0.3664, 0, 0.8244], ["Pt", "4i", 0.4548, 0, 0.2727]], "relaxed_in": "r²SCAN", "starting_structure": "a calculated one from the Alexandria database"}, "ground_state": {"method": "r²SCAN", "program": "our DFT code", "energy_above_hull_meV_per_atom": 9, "magnetic_order": "antiferromagnetic"}, "notes_on_the_results": {"notes": ["Within 1.5 eV of the Fermi level the density of states, per eV and atom and averaged over about 0.1 eV, is highest (1.43) at −0.70 eV. Within 1.5 eV of the Fermi level it is lowest (0.30) at +1.10 eV."]}, "run_times": {"this_property": ["Our DFT code, r²SCAN single point with density of states (22 atoms, 10×10×10 k-mesh, 18×18×18 k-mesh for the density of states, spin-polarised): 67 min on 16 vCPUs (AMD EPYC)."]}}